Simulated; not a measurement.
{"formula": "Zr5Ta", "space_group": "Cm", "property": "plasma frequency and Fermi velocity", "method": {"name": "r²SCAN", "program": "The DFT code and BoltzTraP2 26.3.1", "known_error": "In our tests on 28 metals, its plasma frequencies missed the measured ones by 13% in the median and were mostly too high, most of all in the magnets Fe and FeSn, at 1.7 and 2.6 times the measured."}, "notes": ["BoltzTraP2 interpolated the bands from 3302 irreducible k-points. The sums over the Fermi surface are at 300 K, without spin–orbit coupling. The plasma frequency is Drude's, unscreened. All electrons are taken to have one mean free path λ, which isn't calculated. Correlations that make electrons heavier are left out."], "structure": {"cell": {"a": 11.028, "b": 3.571, "c": 7.053, "beta": 105.32}, "sites": [["Zr", "2a", 0, 0, 0], ["Zr", "2a", 0.0248, 0, 0.5822], ["Zr", "2a", 0.319, 0, 0.6869], ["Zr", "2a", 0.3476, 0, 0.2203], ["Zr", "2a", 0.6495, 0, 0.3333], ["Ta", "2a", 0.6902, 0, 0.9099]], "relaxed_in": "r²SCAN", "starting_structure": "a calculated one from the Alexandria database"}, "values": {"plasma_frequency_eV": 3.58, "rms_fermi_velocity_1e5_m_per_s": 3.39, "resistivity_times_mean_free_path_1e-16_ohm_m2": 13.9, "lowest_plasma_frequency_eV": 3.16, "highest_plasma_frequency_eV": 4.14, "resistivity_times_mean_free_path_along_best_axis_1e-16_ohm_m2": 10.6, "resistivity_times_mean_free_path_along_worst_axis_1e-16_ohm_m2": 17.3}, "ground_state": {"method": "r²SCAN", "program": "dft", "energy_above_hull_meV_per_atom": 109, "magnetic_order": "none"}, "notes_on_the_results": {"notes": ["The plasma frequency is 4.14 eV along b, 3.38 at 8° from c and 3.16 at 8° from the normal to the bc plane, with a root mean square of 3.58. On their own k-mesh, these sums have 0.95 states per eV and atom at the Fermi level.", "The resistivity times λ is 10.6 × 10⁻¹⁶ Ω m² along b, 15.7 along c and 17.3 normal to the bc plane, with a harmonic mean of 13.9."]}, "run_times": {"this_property": ["r²SCAN single point with band energies, 8 runs (6 atoms, 400 k-points): from 13 s (bands at 181 k-points) to 34 s (bands at 1,651 k-points) on 16 vCPUs (AMD EPYC), summing to 2.6 min.", "BoltzTraP2, band interpolation and Boltzmann transport, 3 runs (6 atoms, 8 bands): from 4 s (181 irreducible k-points) to 8 s (1,171 irreducible k-points) on 4 vCPUs (AMD EPYC), summing to 16 s.", "BoltzTraP2, band interpolation and Boltzmann transport (6 atoms, 8 bands, 3,302 irreducible k-points): 22 s on 32 vCPUs (AMD EPYC).", "Together these used 54 vCPU-minutes."]}}